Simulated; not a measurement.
{"formula": "NdSF", "space_group": "P4/nmm", "property": "point defect", "of": {"defect": "N on S's site"}, "method": {"name": "DD-RSH-CAM supercell at one k-point, with the atoms held where r²SCAN left them after a search in PBEsol, and corrected for its size", "program": "VASP 6.6.1, with our DFT code for the band gap and the permittivities, and pydefect 0.10.1 for the correction", "known_error": "Four deep acceptors' levels were 0.4 to 1.2 eV deeper than measured."}, "notes": ["Charges from +3 to −1 were calculated, in a supercell of 48 atoms whose images lie 10.5 Å apart. There, at one mean-value k-point, away from Γ, VASP relaxed 16 defect structures with PBEsol, and then, with r²SCAN, the best at each charge that the defect held. A relaxation stops, often at its first step in the second functional, once it is predicted to gain under 4 meV more in the first or 8 meV in the second, and that gain is counted. One that runs out of steps may have up to 50 meV left. The size correction (after Kumagai and Oba) uses a static permittivity of 13.6 to 15.6 by axis.", "VASP then ran DD-RSH-CAM on five of the defect's structures and on the perfect cell, with the atoms held. Those are the states that were stable in r²SCAN or might become so, and the hybrid hasn't tested any other charge. The valence-band top is the perfect cell's highest level, moved by r²SCAN's step from its k-point to the true top, and the gap of 2.6 eV is DD-RSH-CAM's by our DFT code. The 4f electrons of Nd are held in the core, so any band edge, level or trapping that they would bring is left out. DD-RSH-CAM's share of exact exchange falls from 100% at short range to 19% at long range, which is the inverse of the crystal's electronic permittivity, and is half way between at 0.4 Å.", "Only the nearest neighbours are listed, so longer bonds may be left out.", "In our tests on seven alkali halides, DD-RSH-CAM's gap was within 0.45 eV of the measured one in five, and 0.8 and 1.3 eV too wide in the two fluorides. So this gap may be too wide, and levels may lie nearer one edge or both than is given.", "The remaining notes are on the crystal's structure and ground state.", "Nd is calculated as trivalent, with its 4f electrons held in the core, so their moment and levels are left out. Its PAW file is pslibrary's, regenerated with an added f projector that was set by agreement with VASP.", "The gap in r²SCAN is typically 20 to 30% too narrow, by our tests."], "caution": "Some of these results are doubtful; see the notes after them.", "structure": {"origin_choice": 2, "cell": {"a": 3.946, "c": 6.935}, "sites": [["Nd", "2c", 0.25, 0.25, 0.2281], ["S", "2c", 0.25, 0.25, 0.6487], ["F", "2a", 0.75, 0.25, 0]], "relaxed_in": "r²SCAN", "starting_structure": "a measured one from the Crystallography Open Database"}, "values": {"host_band_gap_eV": 2.64, "stable_charges": [2, 1, -1], "transition_levels": [{"charges": "+2/+1", "above_valence_band_eV": 1.38, "below_conduction_band_eV": 1.27}, {"charges": "+1/-1", "above_valence_band_eV": 1.54, "below_conduction_band_eV": 1.1}]}, "ground_state": {"method": "r²SCAN", "program": "our DFT code", "energy_above_hull_meV_per_atom": 0, "magnetic_order_without_4f_moments": "none"}, "notes_on_the_results": {"notes": ["As the Fermi level rises through the gap, the defect's charge goes from +2 to +1, then −1. (+2/+1) lies 1.38 eV above the valence-band top and 1.27 eV below the conduction-band bottom. (+1/−1) lies 1.54 eV above the valence-band top and 1.10 eV below the conduction-band bottom. It takes more than one electron at once (negative U), and there the charge 0 lies 0.24 eV higher.", "Counting from the valence-band top, the study from r²SCAN's energies, in HSE06's gap of 2.2 eV, has (+2/0) at 0.92 eV; (0/−1) at 1.21 eV. That puts (+2/0) 1.24 eV and (0/−1) 0.95 eV below HSE06's conduction-band bottom.", "At a charge of −1, it has 5 Nd at 2.26 to 3.01 Å, 4 F at 2.95 to 3.15 Å and 3 S at 3.47 to 3.65 Å, where S had 5 Nd at 2.92 Å, 4 F at 3.14 Å and 4 S at 3.47 Å (of which 1 S is now 3.68 Å away), and one Nd atom has moved 0.8 Å towards the defect's site. At a charge of +1, it has 3 S at 1.77 to 3.49 Å, 3 Nd at 2.41 to 2.71 Å and 1 F at 3.16 Å, where S had 5 Nd at 2.92 Å, 4 F at 3.14 Å and 4 S at 3.47 Å (of which 2 Nd are now 3.49 to 4.13 Å away, 1 S is now 4.02 Å away and 3 F are now 3.35 to 3.97 Å away), and lies 1.1 Å off the site. At a charge of +2, with one unpaired electron and 79% of the atoms' spin on one N, it has 3 S at 1.69 to 3.22 Å and 2 Nd at 2.49 to 2.55 Å, where S had 5 Nd at 2.92 Å, 4 F at 3.14 Å and 4 S at 3.47 Å (of which 3 Nd are now 3.50 to 4.38 Å away, 1 S is now 4.03 Å away and 4 F are now 3.42 to 4.16 Å away), and lies 1.4 Å off the site.", "At a charge of +3, DD-RSH-CAM leaves a force of 1.9 eV/Å, net of any in the perfect cell, on an atom of a localised state that misses being stable by 0.45 eV, so that state might gain up to some tenths of an eV by relaxing."]}, "run_times": {"this_property": ["Our DFT code, r²SCAN DFPT permittivity and Born charges with their ground state (6 atoms, 128 k-points, 128-point k-mesh for the field's response in a reduced basis, 1,008-point k-mesh for the sum of the electric susceptibility): 97 s on 4 vCPUs (AMD EPYC).", "Our DFT code, RPA@r²SCAN dielectric matrix at one q-point with its ground state (6 atoms, 4 k-points, 969 empty bands, 150 eV screening cutoff): 4 s on 16 vCPUs (AMD EPYC).", "Our DFT code, DD-RSH-CAM single point (6 atoms, 108 k-points): 30 s on 16 vCPUs (Intel Xeon).", "Our DFT code, DD-RSH-CAM's screened stand-in single point with band energies (6 atoms, 108 k-points, bands at 2 k-points): 18 s on 16 vCPUs (AMD EPYC).", "Our DFT code, r²SCAN single point (6 atoms, 96 k-points): 5 s on 4 vCPUs (Intel Xeon).", "Our DFT code, HSE06 single point with band energies (6 atoms, 108 k-points, bands at 2 k-points): 45 s on 16 vCPUs (Intel Xeon).", "Our DFT code, r²SCAN single point with band energies (6 atoms, 216 k-points, bands at 4 k-points): 6 s on 4 vCPUs (Intel Xeon).", "Our DFT code, r²SCAN DFPT Γ-point phonons, permittivity and Born charges with their ground state (6 atoms, 128 k-points, 128-point k-mesh for the field's response in a reduced basis, 1,008-point k-mesh for the sum of the electric susceptibility): 4.0 min on 4 vCPUs (Intel Xeon).", "pydefect, finite-size charge corrections, 20 runs: 1 to 3 s each on 4 vCPUs, summing to 37 s.", "Its runs, timed or not, include those on the perfect crystal, and the semilocal search for the defect's structures."]}}